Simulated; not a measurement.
{"material": "amorphous Zn₀.₆Ta₀.₄O₁.₆ on GaN", "family": "amorphous insulators on GaN and silicon carbide", "design": {"channel": "GaN", "host": "Zn", "guest": "Ta", "share": 0.4, "nitrogen": 0}, "what": "one periodic stack of amorphous Zn₀.₆Ta₀.₄O₁.₆ and GaN(0001), with two interfaces", "formula": "Ga120Ta18Zn27H18N120O81", "method": "Quenched from the melt with the learned potential PET-MAD, and partly relaxed in r²SCAN with the channel's inner planes held. The barriers use this stack's line-up, HSE06 edges for the channel, and dielectric-dependent PBE0 edges for the vibrating glass. The channel is two mirrored halves, whose backs are capped with hydrogen and face each other across a gap.", "check_against_measurements": {"summary": "Barriers for holes were compared with 18 photoemission values from three groups, mostly of simple oxides on GaN. A change of insulator within one group's values was 0.63 eV off, against 1.03 eV for predicting no change, but among the metal oxides alone it was hardly better than predicting no change. Barriers for electrons failed the same check (1.6 eV off, no better than no change), and oxynitrides, the interface's own dipole and the other properties are unchecked.", "properties": {"barrier for holes": {"bar": "missed, with an error in a change of 0.63 eV, where 0.5 was allowed and predicting no change gives 1.03", "least_change_taken_as_resolved": "0.65 eV"}}, "failed": {"barrier for electrons": "an error in a change of 1.63 eV, against a bar of 0.50 and 1.60 for predicting no change"}}, "known_limit": "Against 12 measured cases on GaN and SiC, ten of this method's conduction edges were within about 0.8 eV, as often high as low. MgO's was about 3 eV too low, and that of an oxide of Al and Ti 1.5 eV too high. So a change in the barrier for electrons between insulators was no better than predicting none.", "caveats": ["By our own rule, a cell is partly crystallised if its cations' strongest Bragg peak is over half a perfect crystal's. Glassy ones have 0.15 to 0.4 of it, and some lie between.", "The hybrid's gaps of these glasses can miss those of real films by about 2 eV either way. Silica's is 9.9 eV against a measured 8.9 (Afanas'ev and Stesmans, 2000), and MgO's barriers on GaN are 2.3 eV for holes and 0.1 for electrons, against a measured 1.2 and 2.8 (Supardan and colleagues, 2019)."], "against_photoemission": "This very pair wasn't compared. In the check's ZnO on GaN, the barrier for holes is 0.71 eV below one group's measured value. This design may miss by another amount.", "quench_ps": 15.0, "partly_crystallised": false, "strongest_bragg_peak_of_the_cations": 0.28, "barriers_ev": {"electrons": 1.082, "holes": 0.995}, "r2scan_gap_at_one_k_point_ev": 2.251, "largest_force_left_ev_angstrom": 0.156, "structure_from_learned_potential": {"lattice_angstrom": [[9.567, 5.524, 0.0], [-9.567, 5.524, 0.0], [0.0, 0.0, 46.038]], "sites_fractional": [["Ga", 0.0016, 0.4978, 0.61], ["Ga", 0.1708, 0.8341, 0.6091], ["Ga", 0.0043, 0.998, 0.6073], ["Ga", 0.167, 0.3308, 0.6089], ["Ga", 0.3381, 0.662, 0.6136], ["Ga", 0.3372, 0.1686, 0.6083], ["Ga", 0.506, 0.4969, 0.6091], ["Ga", 0.6709, 0.8321, 0.6069], ["Ga", 0.5048, 0.9977, 0.6102], ["Ga", 0.6652, 0.3298, 0.6097], ["Ga", 0.8405, 0.6683, 0.6079], ["Ga", 0.8379, 0.1678, 0.6075], ["N", 0.1719, 0.6652, 0.5976], ["N", 0.3394, 0.0003, 0.5959], ["N", 0.1694, 0.1667, 0.5948], ["N", 0.337, 0.4978, 0.5969], ["N", 0.4997, 0.8294, 0.5962], ["N", 0.5031, 0.3321, 0.5941], ["N", 0.6707, 0.6647, 0.5947], ["N", 0.8377, 0.0006, 0.5944], ["N", 0.6684, 0.1643, 0.5955], ["N", 0.8344, 0.4968, 0.5963], ["N", 0.0059, 0.8331, 0.5938], ["N", 0.0035, 0.3343, 0.5945], ["Ga", 0.168, 0.6664, 0.5542], ["Ga", 0.3344, 0.0001, 0.5533], ["Ga", 0.1672, 0.1671, 0.5527], ["Ga", 0.3341, 0.5004, 0.5539], ["Ga", 0.4989, 0.8325, 0.5536], ["Ga", 0.5005, 0.3333, 0.5526], ["Ga", 0.667, 0.6659, 0.5527], ["Ga", 0.834, 0.0003, 0.5524], ["Ga", 0.6663, 0.1662, 0.5531], ["Ga", 0.8334, 0.4991, 0.5534], ["Ga", 0.0009, 0.8333, 0.5522], ["Ga", 0.0006, 0.3337, 0.5527], ["N", 0.0, 0.5, 0.5391], ["N", 0.1667, 0.8333, 0.5391], ["N", 0.0, 0.0, 0.5391], ["N", 0.1667, 0.3333, 0.5391], ["N", 0.3333, 0.6667, 0.5391], ["N", 0.3333, 0.1667, 0.5391], ["N", 0.5, 0.5, 0.5391], ["N", 0.6667, 0.8333, 0.5391], ["N", 0.5, 0.0, 0.5391], ["N", 0.6667, 0.3333, 0.5391], ["N", 0.8333, 0.6667, 0.5391], ["N", 0.8333, 0.1667, 0.5391], ["Ga", 0.0, 0.5, 0.4966], ["Ga", 0.1667, 0.8333, 0.4966], ["Ga", 0.0, 0.0, 0.4966], ["Ga", 0.1667, 0.3333, 0.4966], ["Ga", 0.3333, 0.6667, 0.4966], ["Ga", 0.3333, 0.1667, 0.4966], ["Ga", 0.5, 0.5, 0.4966], ["Ga", 0.6667, 0.8333, 0.4966], ["Ga", 0.5, 0.0, 0.4966], ["Ga", 0.6667, 0.3333, 0.4966], ["Ga", 0.8333, 0.6667, 0.4966], ["Ga", 0.8333, 0.1667, 0.4966], ["N", 0.1667, 0.6667, 0.4827], ["N", 0.3333, 1.0, 0.4827], ["N", 0.1667, 0.1667, 0.4827], ["N", 0.3333, 0.5, 0.4827], ["N", 0.5, 0.8333, 0.4827], ["N", 0.5, 0.3333, 0.4827], ["N", 0.6667, 0.6667, 0.4827], ["N", 0.8333, 1.0, 0.4827], ["N", 0.6667, 0.1667, 0.4827], ["N", 0.8333, 0.5, 0.4827], ["N", 0.0, 0.8333, 0.4827], ["N", 1.0, 0.3333, 0.4827], ["Ga", 0.1667, 0.6667, 0.4402], ["Ga", 0.3333, 1.0, 0.4402], ["Ga", 0.1667, 0.1667, 0.4402], ["Ga", 0.3333, 0.5, 0.4402], ["Ga", 0.5, 0.8333, 0.4402], ["Ga", 0.5, 0.3333, 0.4402], ["Ga", 0.6667, 0.6667, 0.4402], ["Ga", 0.8333, 1.0, 0.4402], ["Ga", 0.6667, 0.1667, 0.4402], ["Ga", 0.8333, 0.5, 0.4402], ["Ga", 0.0, 0.8333, 0.4402], ["Ga", 1.0, 0.3333, 0.4402], ["N", 0.0, 0.5, 0.4263], ["N", 0.1667, 0.8333, 0.4263], ["N", 0.0, 0.0, 0.4263], ["N", 0.1667, 0.3333, 0.4263], ["N", 0.3333, 0.6667, 0.4263], ["N", 0.3333, 0.1667, 0.4263], ["N", 0.5, 0.5, 0.4263], ["N", 0.6667, 0.8333, 0.4263], ["N", 0.5, 0.0, 0.4263], ["N", 0.6667, 0.3333, 0.4263], ["N", 0.8333, 0.6667, 0.4263], ["N", 0.8333, 0.1667, 0.4263], ["Ga", 0.0, 0.5, 0.3838], ["Ga", 0.1667, 0.8333, 0.3838], ["Ga", 0.0, 0.0, 0.3838], ["Ga", 0.1667, 0.3333, 0.3838], ["Ga", 0.3333, 0.6667, 0.3838], ["Ga", 0.3333, 0.1667, 0.3838], ["Ga", 0.5, 0.5, 0.3838], ["Ga", 0.6667, 0.8333, 0.3838], ["Ga", 0.5, 0.0, 0.3838], ["Ga", 0.6667, 0.3333, 0.3838], ["Ga", 0.8333, 0.6667, 0.3838], ["Ga", 0.8333, 0.1667, 0.3838], ["N", 0.1667, 0.6667, 0.3699], ["N", 0.3333, 1.0, 0.3699], ["N", 0.1667, 0.1667, 0.3699], ["N", 0.3333, 0.5, 0.3699], ["N", 0.5, 0.8333, 0.3699], ["N", 0.5, 0.3333, 0.3699], ["N", 0.6667, 0.6667, 0.3699], ["N", 0.8333, 1.0, 0.3699], ["N", 0.6667, 0.1667, 0.3699], ["N", 0.8333, 0.5, 0.3699], ["N", 0.0, 0.8333, 0.3699], ["N", 1.0, 0.3333, 0.3699], ["H", 0.3333, 1.0, 0.3477], ["H", 0.1667, 0.1667, 0.3477], ["H", 0.3333, 0.5, 0.3477], ["H", 0.5, 0.8333, 0.3477], ["H", 0.6667, 0.6667, 0.3477], ["H", 0.6667, 0.1667, 0.3477], ["H", 0.8333, 0.5, 0.3477], ["H", 0.0, 0.8333, 0.3477], ["H", 1.0, 0.3333, 0.3477], ["Ga", 0.002, 0.51, 0.9973], ["Ga", 0.1654, 0.8372, 0.001], ["Ga", 0.0014, 0.0014, 0.0032], ["Ga", 0.1672, 0.3427, 0.0009], ["Ga", 0.3357, 0.671, 0.9995], ["Ga", 0.3356, 0.1746, 0.0007], ["Ga", 0.5019, 0.5042, 0.9981], ["Ga", 0.6724, 0.8374, 0.9997], ["Ga", 0.4964, 0.9984, 0.0001], ["Ga", 0.6659, 0.3315, 0.9989], ["Ga", 0.8338, 0.6689, 0.999], ["Ga", 0.8316, 0.1686, 0.0006], ["N", 0.1694, 0.6715, 0.0137], ["N", 0.3328, 0.0053, 0.0138], ["N", 0.1686, 0.1737, 0.0143], ["N", 0.3377, 0.5063, 0.0137], ["N", 0.5035, 0.8353, 0.0134], ["N", 0.5026, 0.3387, 0.0135], ["N", 0.6685, 0.6689, 0.0132], ["N", 0.8345, 0.0046, 0.0149], ["N", 0.6636, 0.1646, 0.0137], ["N", 0.8326, 0.5007, 0.0125], ["N", 0.9981, 0.8327, 0.0151], ["N", 0.9967, 0.3397, 0.0128], ["Ga", 0.1669, 0.6667, 0.0561], ["Ga", 0.3333, 0.0008, 0.0564], ["Ga", 0.1675, 0.1681, 0.0567], ["Ga", 0.3349, 0.5013, 0.0561], ["Ga", 0.5006, 0.8333, 0.056], ["Ga", 0.5009, 0.3347, 0.056], ["Ga", 0.667, 0.6667, 0.0558], ["Ga", 0.8328, 0.0004, 0.0568], ["Ga", 0.6662, 0.1665, 0.0562], ["Ga", 0.8336, 0.5001, 0.0554], ["Ga", 0.9993, 0.8324, 0.0569], ["Ga", 0.9994, 0.3347, 0.0559], ["N", 0.0, 0.5, 0.0703], ["N", 0.1667, 0.8333, 0.0703], ["N", 0.0, 0.0, 0.0703], ["N", 0.1667, 0.3333, 0.0703], ["N", 0.3333, 0.6667, 0.0703], ["N", 0.3333, 0.1667, 0.0703], ["N", 0.5, 0.5, 0.0703], ["N", 0.6667, 0.8333, 0.0703], ["N", 0.5, 0.0, 0.0703], ["N", 0.6667, 0.3333, 0.0703], ["N", 0.8333, 0.6667, 0.0703], ["N", 0.8333, 0.1667, 0.0703], ["Ga", 0.0, 0.5, 0.1128], ["Ga", 0.1667, 0.8333, 0.1128], ["Ga", 0.0, 0.0, 0.1128], ["Ga", 0.1667, 0.3333, 0.1128], ["Ga", 0.3333, 0.6667, 0.1128], ["Ga", 0.3333, 0.1667, 0.1128], ["Ga", 0.5, 0.5, 0.1128], ["Ga", 0.6667, 0.8333, 0.1128], ["Ga", 0.5, 0.0, 0.1128], ["Ga", 0.6667, 0.3333, 0.1128], ["Ga", 0.8333, 0.6667, 0.1128], ["Ga", 0.8333, 0.1667, 0.1128], ["N", 0.1667, 0.6667, 0.1267], ["N", 0.3333, 1.0, 0.1267], ["N", 0.1667, 0.1667, 0.1267], ["N", 0.3333, 0.5, 0.1267], ["N", 0.5, 0.8333, 0.1267], ["N", 0.5, 0.3333, 0.1267], ["N", 0.6667, 0.6667, 0.1267], ["N", 0.8333, 1.0, 0.1267], ["N", 0.6667, 0.1667, 0.1267], ["N", 0.8333, 0.5, 0.1267], ["N", 0.0, 0.8333, 0.1267], ["N", 1.0, 0.3333, 0.1267], ["Ga", 0.1667, 0.6667, 0.1692], ["Ga", 0.3333, 1.0, 0.1692], ["Ga", 0.1667, 0.1667, 0.1692], ["Ga", 0.3333, 0.5, 0.1692], ["Ga", 0.5, 0.8333, 0.1692], ["Ga", 0.5, 0.3333, 0.1692], ["Ga", 0.6667, 0.6667, 0.1692], ["Ga", 0.8333, 1.0, 0.1692], ["Ga", 0.6667, 0.1667, 0.1692], ["Ga", 0.8333, 0.5, 0.1692], ["Ga", 0.0, 0.8333, 0.1692], ["Ga", 1.0, 0.3333, 0.1692], ["N", 0.0, 0.5, 0.1831], ["N", 0.1667, 0.8333, 0.1831], ["N", 0.0, 0.0, 0.1831], ["N", 0.1667, 0.3333, 0.1831], ["N", 0.3333, 0.6667, 0.1831], ["N", 0.3333, 0.1667, 0.1831], ["N", 0.5, 0.5, 0.1831], ["N", 0.6667, 0.8333, 0.1831], ["N", 0.5, 0.0, 0.1831], ["N", 0.6667, 0.3333, 0.1831], ["N", 0.8333, 0.6667, 0.1831], ["N", 0.8333, 0.1667, 0.1831], ["Ga", 0.0, 0.5, 0.2257], ["Ga", 0.1667, 0.8333, 0.2257], ["Ga", 0.0, 0.0, 0.2257], ["Ga", 0.1667, 0.3333, 0.2257], ["Ga", 0.3333, 0.6667, 0.2257], ["Ga", 0.3333, 0.1667, 0.2257], ["Ga", 0.5, 0.5, 0.2257], ["Ga", 0.6667, 0.8333, 0.2257], ["Ga", 0.5, 0.0, 0.2257], ["Ga", 0.6667, 0.3333, 0.2257], ["Ga", 0.8333, 0.6667, 0.2257], ["Ga", 0.8333, 0.1667, 0.2257], ["N", 0.1667, 0.6667, 0.2396], ["N", 0.3333, 1.0, 0.2396], ["N", 0.1667, 0.1667, 0.2396], ["N", 0.3333, 0.5, 0.2396], ["N", 0.5, 0.8333, 0.2396], ["N", 0.5, 0.3333, 0.2396], ["N", 0.6667, 0.6667, 0.2396], ["N", 0.8333, 1.0, 0.2396], ["N", 0.6667, 0.1667, 0.2396], ["N", 0.8333, 0.5, 0.2396], ["N", 0.0, 0.8333, 0.2396], ["N", 1.0, 0.3333, 0.2396], ["H", 0.3333, 1.0, 0.2617], ["H", 0.1667, 0.1667, 0.2617], ["H", 0.3333, 0.5, 0.2617], ["H", 0.5, 0.8333, 0.2617], ["H", 0.6667, 0.6667, 0.2617], ["H", 0.6667, 0.1667, 0.2617], ["H", 0.8333, 0.5, 0.2617], ["H", 0.0, 0.8333, 0.2617], ["H", 1.0, 0.3333, 0.2617], ["O", 0.9084, 0.8903, 0.7981], ["Zn", 0.3032, 0.2981, 0.7701], ["O", 0.0376, 0.715, 0.6975], ["O", 0.2332, 0.7722, 0.9149], ["O", 0.5603, 0.3104, 0.9], ["Zn", 0.6751, 0.1781, 0.9352], ["O", 0.1216, 0.4795, 0.8982], ["Ta", 0.4053, 0.8231, 0.9291], ["O", 0.1492, 0.0086, 0.6944], ["O", 0.8093, 0.1418, 0.9593], ["Ta", 0.5148, 0.3369, 0.6775], ["O", 0.1704, 0.3603, 0.9614], ["O", 0.0313, 0.5578, 0.9578], ["O", 0.8444, 0.8135, 0.6952], ["Ta", 0.1121, 0.4483, 0.7543], ["Ta", 0.0487, 0.2234, 0.8346], ["Zn", 0.7837, 0.3975, 0.7239], ["O", 0.0029, 0.0091, 0.9636], ["O", 0.7757, 0.9415, 0.9067], ["Ta", 0.6943, 0.775, 0.7263], ["O", 0.8163, 0.2693, 0.9058], ["O", 0.3008, 0.8891, 0.7267], ["Zn", 0.8912, 0.7319, 0.7798], ["Zn", 0.5508, 0.6974, 0.8711], ["O", 0.2506, 0.8865, 0.8204], ["O", 0.1436, 0.3176, 0.6492], ["Ta", 0.9098, 0.4612, 0.8214], ["Zn", 0.4486, 0.6435, 0.778], ["Zn", 0.6762, 0.4909, 0.8791], ["O", 0.8684, 0.6985, 0.6473], ["Zn", 0.3509, 0.5211, 0.6831], ["O", 0.2818, 0.0569, 0.9013], ["Zn", 0.1596, 0.5027, 0.9402], ["O", 0.2361, 0.4066, 0.846], ["Ta", 0.1207, 0.7192, 0.733], ["O", 0.3666, 0.6582, 0.6534], ["O", 0.756, 0.2765, 0.8107], ["O", 0.5092, 0.9902, 0.652], ["O", 0.6201, 0.7267, 0.7994], ["O", 0.8417, 0.1703, 0.6479], ["O", 0.0622, 0.5744, 0.8459], ["O", 0.2169, 0.1021, 0.7599], ["O", 0.7052, 0.9649, 0.6996], ["O", 0.6843, 0.8335, 0.6466], ["O", 0.4488, 0.0401, 0.7804], ["O", 0.9789, 0.5127, 0.7386], ["Zn", 0.308, 0.0144, 0.9432], ["Zn", 0.023, 0.0631, 0.7755], ["Ta", 0.4554, 0.1308, 0.8823], ["O", 0.8633, 0.9612, 0.743], ["Zn", 0.8296, 0.8194, 0.8879], ["O", 0.9886, 0.1562, 0.6924], ["Zn", 0.4231, 0.8596, 0.7529], ["O", 0.0055, 0.993, 0.6475], ["Ta", 0.8534, 0.1081, 0.7237], ["O", 0.6592, 0.3164, 0.759], ["O", 0.3356, 0.189, 0.9591], ["O", 0.9107, 0.1122, 0.8065], ["O", 0.2396, 0.6453, 0.7422], ["O", 0.144, 0.445, 0.7028], ["O", 0.626, 0.9824, 0.8081], ["O", 0.5595, 0.668, 0.6968], ["Ta", 0.3826, 0.3666, 0.8331], ["Zn", 0.2346, 0.9742, 0.7872], ["O", 0.6734, 0.6404, 0.8984], ["O", 0.3571, 0.3522, 0.6921], ["Zn", 0.525, 0.3537, 0.9416], ["O", 0.4859, 0.7351, 0.9084], ["O", 0.0006, 0.4694, 0.6496], ["O", 0.0431, 0.0925, 0.8586], ["O", 0.5098, 0.0277, 0.9087], ["Ta", 0.4147, 0.8812, 0.8241], ["O", 0.0381, 0.1416, 0.9172], ["Zn", 0.688, 0.6671, 0.6649], ["O", 0.7229, 0.6524, 0.7506], ["Zn", 0.5282, 0.8275, 0.6685], ["O", 0.7219, 0.1127, 0.7511], ["O", 0.5186, 0.5085, 0.9579], ["O", 0.0144, 0.2502, 0.7478], ["Zn", 0.1765, 0.2039, 0.9469], ["O", 0.9501, 0.3129, 0.8497], ["O", 0.1941, 0.2342, 0.8076], ["Ta", 0.6437, 0.1614, 0.7812], ["O", 0.3853, 0.2237, 0.8525], ["O", 0.9238, 0.5667, 0.9055], ["O", 0.6454, 0.2995, 0.9597], ["O", 0.2927, 0.4652, 0.7635], ["O", 0.557, 0.7951, 0.7461], ["O", 0.8614, 0.6768, 0.9587], ["Zn", 0.2961, 0.0668, 0.7246], ["O", 0.1534, 0.853, 0.961], ["Ta", 0.012, 0.8445, 0.6738], ["Zn", 0.6542, 0.4766, 0.7768], ["O", 0.5432, 0.489, 0.6481], ["O", 0.4935, 0.0528, 0.8496], ["O", 0.7961, 0.4396, 0.8569], ["O", 0.9958, 0.8412, 0.9077], ["Zn", 0.1863, 0.1838, 0.6731], ["O", 0.3395, 0.6795, 0.9588], ["O", 0.6337, 0.2971, 0.6491], ["O", 0.1712, 0.8624, 0.6487], ["Zn", 0.8429, 0.9998, 0.664], ["O", 0.075, 0.8007, 0.7632], ["O", 0.4727, 0.3958, 0.7952], ["O", 0.8406, 0.5569, 0.7987], ["O", 0.5225, 0.5213, 0.8515], ["O", 0.8321, 0.2694, 0.6998], ["O", 0.3423, 0.1817, 0.648], ["Zn", 0.2286, 0.5742, 0.8622], ["O", 0.736, 0.843, 0.8521], ["O", 0.6663, 0.4433, 0.701], ["O", 0.3775, 0.7643, 0.7907], ["O", 0.0406, 0.4466, 0.7915], ["O", 0.454, 0.1563, 0.6968], ["O", 0.4579, 0.969, 0.9604], ["Ta", 0.8667, 0.0256, 0.9398], ["Zn", 0.1009, 0.038, 0.8932], ["Ta", 0.9344, 0.4209, 0.8853], ["O", 0.7045, 0.8487, 0.9598], ["Ta", 0.0128, 0.3427, 0.6742], ["O", 0.3987, 0.7434, 0.8508], ["Zn", 0.3475, 0.0151, 0.6655], ["Ta", 0.7474, 0.8975, 0.814], ["Zn", 0.609, 0.6785, 0.9353], ["Zn", 0.6778, 0.1658, 0.668], ["Ta", 0.0089, 0.711, 0.9346]]}, "structure_after_r2scan": {"lattice_angstrom": [[9.567, 5.524, 0.0], [-9.567, 5.524, 0.0], [0.0, 0.0, 46.038]], "sites_fractional": [["Ga", 0.9967, 0.4945, 0.6108], ["Ga", 0.1649, 0.8305, 0.6095], ["Ga", 0.9995, 0.995, 0.6079], ["Ga", 0.1617, 0.3281, 0.6098], ["Ga", 0.3341, 0.6603, 0.6133], ["Ga", 0.3318, 0.1654, 0.6086], ["Ga", 0.5001, 0.493, 0.609], ["Ga", 0.6661, 0.8289, 0.607], ["Ga", 0.4992, 0.9946, 0.6101], ["Ga", 0.6601, 0.3269, 0.6098], ["Ga", 0.8359, 0.6651, 0.6079], ["Ga", 0.8326, 0.1648, 0.6077], ["N", 0.167, 0.6621, 0.5979], ["N", 0.3337, 0.997, 0.5961], ["N", 0.1645, 0.1646, 0.5953], ["N", 0.3317, 0.4948, 0.597], ["N", 0.496, 0.8274, 0.596], ["N", 0.4982, 0.3289, 0.5943], ["N", 0.6659, 0.661, 0.5949], ["N", 0.8335, 0.998, 0.5947], ["N", 0.6637, 0.1621, 0.5956], ["N", 0.8304, 0.4938, 0.5965], ["N", 0.0014, 0.8306, 0.594], ["N", 0.9992, 0.3316, 0.595], ["Ga", 0.1672, 0.6659, 0.5543], ["Ga", 0.3336, 0.9997, 0.5534], ["Ga", 0.1666, 0.167, 0.553], ["Ga", 0.3331, 0.4998, 0.5539], ["Ga", 0.4985, 0.8324, 0.5535], ["Ga", 0.5, 0.333, 0.5527], ["Ga", 0.6665, 0.6655, 0.5527], ["Ga", 0.8337, 0.0001, 0.5526], ["Ga", 0.6658, 0.166, 0.5532], ["Ga", 0.833, 0.4987, 0.5535], ["Ga", 0.0005, 0.8332, 0.5524], ["Ga", 0.0004, 0.3336, 0.5529], ["N", 0.0, 0.5, 0.5391], ["N", 0.1667, 0.8333, 0.5391], ["N", 0.0, 0.0, 0.5391], ["N", 0.1667, 0.3333, 0.5391], ["N", 0.3333, 0.6667, 0.5391], ["N", 0.3333, 0.1667, 0.5391], ["N", 0.5, 0.5, 0.5391], ["N", 0.6667, 0.8333, 0.5391], ["N", 0.5, 0.0, 0.5391], ["N", 0.6667, 0.3333, 0.5391], ["N", 0.8333, 0.6667, 0.5391], ["N", 0.8333, 0.1667, 0.5391], ["Ga", 0.0, 0.5, 0.4966], ["Ga", 0.1667, 0.8333, 0.4966], ["Ga", 0.0, 0.0, 0.4966], ["Ga", 0.1667, 0.3333, 0.4966], ["Ga", 0.3333, 0.6667, 0.4966], ["Ga", 0.3333, 0.1667, 0.4966], ["Ga", 0.5, 0.5, 0.4966], ["Ga", 0.6667, 0.8333, 0.4966], ["Ga", 0.5, 0.0, 0.4966], ["Ga", 0.6667, 0.3333, 0.4966], ["Ga", 0.8333, 0.6667, 0.4966], ["Ga", 0.8333, 0.1667, 0.4966], ["N", 0.1667, 0.6667, 0.4827], ["N", 0.3333, 1.0, 0.4827], ["N", 0.1667, 0.1667, 0.4827], ["N", 0.3333, 0.5, 0.4827], ["N", 0.5, 0.8333, 0.4827], ["N", 0.5, 0.3333, 0.4827], ["N", 0.6667, 0.6667, 0.4827], ["N", 0.8333, 1.0, 0.4827], ["N", 0.6667, 0.1667, 0.4827], ["N", 0.8333, 0.5, 0.4827], ["N", 0.0, 0.8333, 0.4827], ["N", 1.0, 0.3333, 0.4827], ["Ga", 0.1667, 0.6667, 0.4402], ["Ga", 0.3333, 1.0, 0.4402], ["Ga", 0.1667, 0.1667, 0.4402], ["Ga", 0.3333, 0.5, 0.4402], ["Ga", 0.5, 0.8333, 0.4402], ["Ga", 0.5, 0.3333, 0.4402], ["Ga", 0.6667, 0.6667, 0.4402], ["Ga", 0.8333, 1.0, 0.4402], ["Ga", 0.6667, 0.1667, 0.4402], ["Ga", 0.8333, 0.5, 0.4402], ["Ga", 0.0, 0.8333, 0.4402], ["Ga", 1.0, 0.3333, 0.4402], ["N", 0.0, 0.5, 0.4263], ["N", 0.1667, 0.8333, 0.4263], ["N", 0.0, 0.0, 0.4263], ["N", 0.1667, 0.3333, 0.4263], ["N", 0.3333, 0.6667, 0.4263], ["N", 0.3333, 0.1667, 0.4263], ["N", 0.5, 0.5, 0.4263], ["N", 0.6667, 0.8333, 0.4263], ["N", 0.5, 0.0, 0.4263], ["N", 0.6667, 0.3333, 0.4263], ["N", 0.8333, 0.6667, 0.4263], ["N", 0.8333, 0.1667, 0.4263], ["Ga", 0.0, 0.5, 0.3838], ["Ga", 0.1667, 0.8333, 0.3838], ["Ga", 0.0, 0.0, 0.3838], ["Ga", 0.1667, 0.3333, 0.3838], ["Ga", 0.3333, 0.6667, 0.3838], ["Ga", 0.3333, 0.1667, 0.3838], ["Ga", 0.5, 0.5, 0.3838], ["Ga", 0.6667, 0.8333, 0.3838], ["Ga", 0.5, 0.0, 0.3838], ["Ga", 0.6667, 0.3333, 0.3838], ["Ga", 0.8333, 0.6667, 0.3838], ["Ga", 0.8333, 0.1667, 0.3838], ["N", 0.1667, 0.6667, 0.3699], ["N", 0.3333, 1.0, 0.3699], ["N", 0.1667, 0.1667, 0.3699], ["N", 0.3333, 0.5, 0.3699], ["N", 0.5, 0.8333, 0.3699], ["N", 0.5, 0.3333, 0.3699], ["N", 0.6667, 0.6667, 0.3699], ["N", 0.8333, 1.0, 0.3699], ["N", 0.6667, 0.1667, 0.3699], ["N", 0.8333, 0.5, 0.3699], ["N", 0.0, 0.8333, 0.3699], ["N", 1.0, 0.3333, 0.3699], ["H", 0.3333, 1.0, 0.3477], ["H", 0.1667, 0.1667, 0.3477], ["H", 0.3333, 0.5, 0.3477], ["H", 0.5, 0.8333, 0.3477], ["H", 0.6667, 0.6667, 0.3477], ["H", 0.6667, 0.1667, 0.3477], ["H", 0.8333, 0.5, 0.3477], ["H", 0.0, 0.8333, 0.3477], ["H", 1.0, 0.3333, 0.3477], ["Ga", 0.0021, 0.5105, 0.9977], ["Ga", 0.1649, 0.8375, 0.0011], ["Ga", 0.0003, 0.0016, 0.0032], ["Ga", 0.167, 0.343, 0.0009], ["Ga", 0.3353, 0.6717, 0.9998], ["Ga", 0.3353, 0.1751, 0.0008], ["Ga", 0.5019, 0.5049, 0.9984], ["Ga", 0.6725, 0.8381, 0.9998], ["Ga", 0.4961, 0.9983, 0.0004], ["Ga", 0.6654, 0.3321, 0.9992], ["Ga", 0.8342, 0.6694, 0.9993], ["Ga", 0.8312, 0.1689, 0.0009], ["N", 0.1695, 0.6724, 0.014], ["N", 0.3326, 0.0056, 0.014], ["N", 0.1681, 0.1739, 0.0143], ["N", 0.3373, 0.5068, 0.0139], ["N", 0.5037, 0.8357, 0.0136], ["N", 0.5023, 0.3393, 0.0138], ["N", 0.6689, 0.6698, 0.0133], ["N", 0.8341, 0.005, 0.0152], ["N", 0.6633, 0.1651, 0.0139], ["N", 0.8325, 0.5011, 0.0128], ["N", 0.9981, 0.8337, 0.0152], ["N", 0.9967, 0.34, 0.013], ["Ga", 0.1669, 0.6669, 0.0562], ["Ga", 0.3332, 0.0008, 0.0564], ["Ga", 0.1674, 0.1681, 0.0566], ["Ga", 0.3348, 0.5013, 0.0561], ["Ga", 0.5006, 0.8334, 0.0561], ["Ga", 0.5008, 0.3348, 0.056], ["Ga", 0.667, 0.6668, 0.0558], ["Ga", 0.8327, 0.0004, 0.0569], ["Ga", 0.6661, 0.1665, 0.0563], ["Ga", 0.8335, 0.5001, 0.0555], ["Ga", 0.9993, 0.8325, 0.0569], ["Ga", 0.9994, 0.3347, 0.0559], ["N", 0.0, 0.5, 0.0703], ["N", 0.1667, 0.8333, 0.0703], ["N", 0.0, 0.0, 0.0703], ["N", 0.1667, 0.3333, 0.0703], ["N", 0.3333, 0.6667, 0.0703], ["N", 0.3333, 0.1667, 0.0703], ["N", 0.5, 0.5, 0.0703], ["N", 0.6667, 0.8333, 0.0703], ["N", 0.5, 0.0, 0.0703], ["N", 0.6667, 0.3333, 0.0703], ["N", 0.8333, 0.6667, 0.0703], ["N", 0.8333, 0.1667, 0.0703], ["Ga", 0.0, 0.5, 0.1128], ["Ga", 0.1667, 0.8333, 0.1128], ["Ga", 0.0, 0.0, 0.1128], ["Ga", 0.1667, 0.3333, 0.1128], ["Ga", 0.3333, 0.6667, 0.1128], ["Ga", 0.3333, 0.1667, 0.1128], ["Ga", 0.5, 0.5, 0.1128], ["Ga", 0.6667, 0.8333, 0.1128], ["Ga", 0.5, 0.0, 0.1128], ["Ga", 0.6667, 0.3333, 0.1128], ["Ga", 0.8333, 0.6667, 0.1128], ["Ga", 0.8333, 0.1667, 0.1128], ["N", 0.1667, 0.6667, 0.1267], ["N", 0.3333, 1.0, 0.1267], ["N", 0.1667, 0.1667, 0.1267], ["N", 0.3333, 0.5, 0.1267], ["N", 0.5, 0.8333, 0.1267], ["N", 0.5, 0.3333, 0.1267], ["N", 0.6667, 0.6667, 0.1267], ["N", 0.8333, 1.0, 0.1267], ["N", 0.6667, 0.1667, 0.1267], ["N", 0.8333, 0.5, 0.1267], ["N", 0.0, 0.8333, 0.1267], ["N", 1.0, 0.3333, 0.1267], ["Ga", 0.1667, 0.6667, 0.1692], ["Ga", 0.3333, 1.0, 0.1692], ["Ga", 0.1667, 0.1667, 0.1692], ["Ga", 0.3333, 0.5, 0.1692], ["Ga", 0.5, 0.8333, 0.1692], ["Ga", 0.5, 0.3333, 0.1692], ["Ga", 0.6667, 0.6667, 0.1692], ["Ga", 0.8333, 1.0, 0.1692], ["Ga", 0.6667, 0.1667, 0.1692], ["Ga", 0.8333, 0.5, 0.1692], ["Ga", 0.0, 0.8333, 0.1692], ["Ga", 1.0, 0.3333, 0.1692], ["N", 0.0, 0.5, 0.1831], ["N", 0.1667, 0.8333, 0.1831], ["N", 0.0, 0.0, 0.1831], ["N", 0.1667, 0.3333, 0.1831], ["N", 0.3333, 0.6667, 0.1831], ["N", 0.3333, 0.1667, 0.1831], ["N", 0.5, 0.5, 0.1831], ["N", 0.6667, 0.8333, 0.1831], ["N", 0.5, 0.0, 0.1831], ["N", 0.6667, 0.3333, 0.1831], ["N", 0.8333, 0.6667, 0.1831], ["N", 0.8333, 0.1667, 0.1831], ["Ga", 0.0, 0.5, 0.2257], ["Ga", 0.1667, 0.8333, 0.2257], ["Ga", 0.0, 0.0, 0.2257], ["Ga", 0.1667, 0.3333, 0.2257], ["Ga", 0.3333, 0.6667, 0.2257], ["Ga", 0.3333, 0.1667, 0.2257], ["Ga", 0.5, 0.5, 0.2257], ["Ga", 0.6667, 0.8333, 0.2257], ["Ga", 0.5, 0.0, 0.2257], ["Ga", 0.6667, 0.3333, 0.2257], ["Ga", 0.8333, 0.6667, 0.2257], ["Ga", 0.8333, 0.1667, 0.2257], ["N", 0.1667, 0.6667, 0.2396], ["N", 0.3333, 1.0, 0.2396], ["N", 0.1667, 0.1667, 0.2396], ["N", 0.3333, 0.5, 0.2396], ["N", 0.5, 0.8333, 0.2396], ["N", 0.5, 0.3333, 0.2396], ["N", 0.6667, 0.6667, 0.2396], ["N", 0.8333, 1.0, 0.2396], ["N", 0.6667, 0.1667, 0.2396], ["N", 0.8333, 0.5, 0.2396], ["N", 0.0, 0.8333, 0.2396], ["N", 1.0, 0.3333, 0.2396], ["H", 0.3333, 1.0, 0.2617], ["H", 0.1667, 0.1667, 0.2617], ["H", 0.3333, 0.5, 0.2617], ["H", 0.5, 0.8333, 0.2617], ["H", 0.6667, 0.6667, 0.2617], ["H", 0.6667, 0.1667, 0.2617], ["H", 0.8333, 0.5, 0.2617], ["H", 0.0, 0.8333, 0.2617], ["H", 1.0, 0.3333, 0.2617], ["O", 0.8894, 0.8794, 0.7979], ["Zn", 0.2819, 0.2825, 0.7712], ["O", 0.0205, 0.7054, 0.6988], ["O", 0.2247, 0.7665, 0.9158], ["O", 0.5502, 0.3048, 0.9003], ["Zn", 0.6637, 0.1706, 0.9363], ["O", 0.1111, 0.4731, 0.8982], ["Ta", 0.3999, 0.8211, 0.9291], ["O", 0.1338, 0.9981, 0.6952], ["O", 0.8059, 0.1413, 0.96], ["Ta", 0.4965, 0.3213, 0.6781], ["O", 0.1685, 0.3601, 0.9615], ["O", 0.031, 0.5583, 0.9584], ["O", 0.8324, 0.8046, 0.6957], ["Ta", 0.0873, 0.4271, 0.7538], ["Ta", 0.0303, 0.2108, 0.8351], ["Zn", 0.7621, 0.3828, 0.7253], ["O", 0.9997, 0.0115, 0.9638], ["O", 0.7738, 0.9419, 0.9067], ["Ta", 0.6787, 0.7545, 0.7271], ["O", 0.8085, 0.2618, 0.9074], ["O", 0.2809, 0.8741, 0.729], ["Zn", 0.8707, 0.7163, 0.7817], ["Zn", 0.537, 0.6896, 0.8712], ["O", 0.2282, 0.8715, 0.822], ["O", 0.1354, 0.3157, 0.6507], ["Ta", 0.8923, 0.4466, 0.8219], ["Zn", 0.426, 0.6249, 0.7794], ["Zn", 0.6622, 0.4847, 0.8786], ["O", 0.8572, 0.6902, 0.6474], ["Zn", 0.3624, 0.5126, 0.6771], ["O", 0.2727, 0.0514, 0.902], ["Zn", 0.1553, 0.5006, 0.9398], ["O", 0.2173, 0.3943, 0.8465], ["Ta", 0.0966, 0.7034, 0.735], ["O", 0.3596, 0.6561, 0.6534], ["O", 0.7301, 0.2633, 0.8125], ["O", 0.4981, 0.9851, 0.6517], ["O", 0.5993, 0.7126, 0.8004], ["O", 0.8286, 0.1633, 0.6481], ["O", 0.0462, 0.5632, 0.8454], ["O", 0.1951, 0.0883, 0.7606], ["O", 0.6785, 0.9488, 0.6992], ["O", 0.6748, 0.8261, 0.6467], ["O", 0.4283, 0.0372, 0.7855], ["O", 0.954, 0.5017, 0.7409], ["Zn", 0.306, 0.0144, 0.9435], ["Zn", 0.9975, 0.0517, 0.7741], ["Ta", 0.4441, 0.1257, 0.8824], ["O", 0.8336, 0.9428, 0.7429], ["Zn", 0.8212, 0.8151, 0.8876], ["O", 0.9658, 0.1421, 0.6928], ["Zn", 0.4005, 0.8285, 0.7512], ["O", 0.9968, 0.9875, 0.648], ["Ta", 0.8226, 0.0916, 0.7237], ["O", 0.6389, 0.2994, 0.76], ["O", 0.3344, 0.1892, 0.9595], ["O", 0.8914, 0.0996, 0.8073], ["O", 0.2144, 0.6278, 0.7439], ["O", 0.0994, 0.4205, 0.707], ["O", 0.609, 0.9713, 0.8083], ["O", 0.5512, 0.6519, 0.6964], ["Ta", 0.3646, 0.3564, 0.8337], ["Zn", 0.2135, 0.9617, 0.7885], ["O", 0.666, 0.6364, 0.8985], ["O", 0.3399, 0.34, 0.6924], ["Zn", 0.5238, 0.3554, 0.9414], ["O", 0.4802, 0.7326, 0.9088], ["O", 0.9871, 0.4611, 0.6504], ["O", 0.0238, 0.0803, 0.8593], ["O", 0.4992, 0.0231, 0.9093], ["Ta", 0.3948, 0.8715, 0.8244], ["O", 0.0369, 0.1421, 0.9173], ["Zn", 0.6785, 0.6585, 0.6645], ["O", 0.7074, 0.6338, 0.7513], ["Zn", 0.521, 0.8253, 0.6693], ["O", 0.6906, 0.0902, 0.7512], ["O", 0.5175, 0.5094, 0.9584], ["O", 0.9857, 0.2243, 0.7491], ["Zn", 0.176, 0.2041, 0.9467], ["O", 0.9327, 0.3021, 0.8504], ["O", 0.1783, 0.221, 0.8091], ["Ta", 0.6217, 0.1445, 0.7831], ["O", 0.3711, 0.2153, 0.8533], ["O", 0.9164, 0.5604, 0.9068], ["O", 0.6421, 0.2994, 0.9602], ["O", 0.266, 0.4472, 0.7647], ["O", 0.5345, 0.7663, 0.7458], ["O", 0.8608, 0.6763, 0.9593], ["Zn", 0.2768, 0.0507, 0.7258], ["O", 0.1509, 0.8536, 0.9613], ["Ta", 0.9992, 0.8339, 0.6746], ["Zn", 0.635, 0.4579, 0.7778], ["O", 0.5202, 0.4802, 0.6489], ["O", 0.4776, 0.0408, 0.8503], ["O", 0.7836, 0.4302, 0.8583], ["O", 0.9879, 0.8359, 0.9078], ["Zn", 0.1673, 0.1709, 0.6735], ["O", 0.3375, 0.6807, 0.9594], ["O", 0.6203, 0.2926, 0.6492], ["O", 0.1586, 0.8513, 0.6493], ["Zn", 0.8314, 0.9909, 0.6643], ["O", 0.0558, 0.7881, 0.7652], ["O", 0.4535, 0.3883, 0.7957], ["O", 0.8187, 0.5416, 0.8001], ["O", 0.5031, 0.51, 0.8528], ["O", 0.8079, 0.254, 0.7005], ["O", 0.3279, 0.1707, 0.6484], ["Zn", 0.2127, 0.5656, 0.8615], ["O", 0.7202, 0.8347, 0.8524], ["O", 0.645, 0.4271, 0.702], ["O", 0.3625, 0.7559, 0.7909], ["O", 0.0133, 0.4228, 0.7915], ["O", 0.4359, 0.143, 0.6974], ["O", 0.4577, 0.9685, 0.9608], ["Ta", 0.8647, 0.0281, 0.9396], ["Zn", 0.0927, 0.0321, 0.8931], ["Ta", 0.922, 0.4125, 0.8862], ["O", 0.7038, 0.8499, 0.9599], ["Ta", 0.9938, 0.3298, 0.6748], ["O", 0.383, 0.7347, 0.8511], ["Zn", 0.3337, 0.0034, 0.6656], ["Ta", 0.7286, 0.8847, 0.8141], ["Zn", 0.6067, 0.6791, 0.9354], ["Zn", 0.6634, 0.1589, 0.6678], ["Ta", 0.0065, 0.7089, 0.9346]]}, "definitions": "The barrier for holes is the channel's valence edge less the insulator's, and that for electrons is the insulator's conduction edge less the channel's. By our own rule, the glass's valence edge passes over one filled level for every 20 anions, which in oxides usually puts it 0.2 to 0.7 eV under the highest, and with nitrogen can put it further. Its conduction edge passes over up to as many empty levels that are spread over fewer than ten atoms.", "run_times": ["r²SCAN and HSE06 on the channel's crystal (4 atoms): 11 s on 16 vCPUs (Intel Xeon).", "melt, quench and vibrations of the glass with PET-MAD, 6 runs (117 atoms): 2,397 to 2,559 s each on 4 vCPUs (AMD EPYC).", "r²SCAN relaxation of the glass in the DFT code, 6 runs (117 atoms): 251 to 1,018 s each on 16 vCPUs (AMD EPYC, Intel Xeon).", "levels of the glass in the DFT code, once with HSE06 and twice with dielectric-dependent PBE0, 6 runs (117 atoms): 317 to 947 s each on 16 vCPUs (AMD EPYC, Intel Xeon).", "melt and quench of the insulator on the channel with PET-MAD, 10 runs (294 atoms): 1,583 to 2,956 s each on 16 vCPUs (AMD EPYC).", "r²SCAN relaxation of the stack in the DFT code, 10 runs (384 atoms): 412 to 1,268 s each on 16 vCPUs (AMD EPYC, Intel Xeon)."]}